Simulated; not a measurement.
{"formula": "HfTa4Nb2", "space_group": "Ama2", "property": "Bader charges", "method": {"name": "r²SCAN, with Bader's analysis of the density", "program": "our DFT code", "known_error": "In our tests on over 100 crystals, our DFT code's and VASP's mean charges of an element differed by 0.01 e in the median, and by about 0.3 e at most, in perchlorates, where our DFT code's match a calculation with all the electrons."}, "notes": ["Sites are numbered by element in the order of the structure's list, and are given only where an element's atoms differ by 0.05 e or more.", "A Bader charge is not an oxidation state: in a salt it's usually smaller, and in an alloy it also counts how the atoms share the space.", "Our own script averages the atoms' charges, and gives any maximum of the density on a bond between two like atoms of a non-metal or metalloid to those atoms.", "Electrons between the atoms, as in an electride, count as an atom's unless the density has a maximum there.", "The values leave out spin–orbit coupling."], "values": {"mean_charges_e": {"Hf": 0.84, "Ta": -0.31, "Nb": 0.21}, "charges_of_unlike_sites_e": {"Ta1": -0.19, "Ta2": -0.31, "Ta3": -0.37, "Ta4": -0.38, "Nb1": 0.33, "Nb2": 0.08}, "mean_basin_volumes_Å3": {"Hf": 15.8, "Ta": 20.4, "Nb": 17.4}}, "structure": {"cell": {"a": 5.07, "b": 13.49, "c": 7.722}, "sites": [["Hf", "4b", 0.25, 0.1486, 0], ["Ta", "4b", 0.25, 0.0586, 0.3731], ["Ta", "4b", 0.25, 0.2067, 0.6355], ["Ta", "4b", 0.25, 0.2926, 0.308], ["Ta", "4b", 0.25, 0.4373, 0.5828], ["Nb", "4a", 0, 0, 0.7273], ["Nb", "4b", 0.25, 0.354, 0.9504]], "relaxed_in": "r²SCAN", "starting_structure": "a calculated one from the Alexandria database"}, "ground_state": {"method": "r²SCAN", "program": "our DFT code", "energy_above_hull_meV_per_atom": 86, "magnetic_order": "none"}, "run_times": {"this_property": ["Our DFT code, r²SCAN single point with Bader charges (14 atoms, 320 k-points): 49 s on 16 vCPUs (Intel Xeon)."]}}